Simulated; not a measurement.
{"formula": "YZnPO", "space_group": "R-3m", "property": "refractive index and optical absorption", "method": {"name": "r²SCAN by independent particles, moved to HSE06's gap, without excitons, local fields, phonons or spin–orbit coupling", "program": "dft", "known_error": "In our tests on 54 crystals with direct gaps over 1.2 eV, it missed the refractive index measured below the gap by 3% on average, while Abbe numbers were about a quarter too high, and absorption near the edge was often only half the measured."}, "notes": ["The onsets share the error of HSE06's gap. In our tests on 150 semiconductors to which it gave 1 to 4 eV, HSE06 missed the measured gap by 0.3 eV on average, and was up to about 1 eV too narrow in ionic ones.", "The remaining notes are on the crystal's structure and ground state.", "The gap in r²SCAN is typically 20 to 30% too narrow, by our tests."], "caution": "Some of these results are doubtful; see the notes after them.", "values": {"refractive_index_at_long_wavelengths": 2.76, "electronic_permittivity": 7.61, "refractive_index_at_589_nm": 2.99, "refractive_index_at_589_nm_by_polarisation": {"across c": 2.99, "along c": 3.0}, "birefringence_at_long_wavelengths": 0.024, "birefringence_at_589_nm": 0.001, "abbe_number": null, "onset_of_direct_absorption_at_1_per_μm_eV": 2.7, "onset_above_band_gap_eV": 0.66, "onset_of_direct_absorption_at_10_per_μm_eV": 3.39, "direct_absorption_at_589_nm_per_μm": 0.038, "efficiency_of_an_ideal_solar_cell_0.5_μm_thick_by_direct_absorption_percent": 9.5}, "structure": {"cell": {"a": 3.875, "c": 30.296}, "sites": [["Y", "6c", 0, 0, 0.1203], ["Zn", "6c", 0, 0, 0.3037], ["P", "6c", 0, 0, 0.3877], ["O", "6c", 0, 0, 0.1945]], "relaxed_in": "r²SCAN", "starting_structure": "a calculated one from the Materials Project"}, "ground_state": {"method": "r²SCAN", "program": "dft", "energy_above_hull_meV_per_atom": 0, "magnetic_order": "none"}, "notes_on_the_results": {"notes": ["Every transition is moved up by 0.44 eV, which makes the least direct gap 2.10 eV, as in HSE06. The band gap in HSE06 is 2.05 eV, and without phonons nothing is absorbed between the two.", "The transition across r²SCAN's least direct gap, at Γ, is weak: its Kane energy 2|p|²/m is 0.16 eV, as a mean over polarisations (0.24 across c and 0.00 along c). That is summed over the 2 transitions within about 0.03 eV of the lowest. The first transition at that point whose mean Kane energy is 1 eV or more lies 0.96 eV higher.", "Direct absorption that is under 1 per μm, but can still matter in a thick piece, begins at the least direct gap of 2.10 eV.", "Some polarisation reaches 1 per μm at 2.63 eV, and at 3.01 eV all of them do, a spread of 0.38 eV. By axis, it is first reached at 2.63 eV across c and 3.01 eV along c.", "Up to 9 eV, the mean ε₂, smoothed, has a peak of 15 at 4.9 eV.", "Light of 589 nm lies above the direct gap, so the index there is the real part of a complex one, which we haven't tested and which can change fast with the wavelength. The mean index rises by 0.2109 from 656 to 486 nm, for an Abbe number of 9.5, which doesn't count, since the crystal absorbs at or near those wavelengths.", "Sunlight (AM1.5G) offers 13.6 mA/cm² above the band gap of 2.05 eV, of which a film 500 nm thick on a mirror, with no reflection at its front, absorbs 6.0. With only the radiative loss of a perfect absorber with that gap, a film's efficiency would be 9.5%.", "The remaining notes are on the crystal's structure and ground state.", "Learned potentials relaxed some other structures of this formula and put them higher, and DFT didn't calculate them, so one may still be lower."]}, "run_times": {"this_property": ["HSE06 single point with band energies (8 atoms, 100 k-points, bands at 2 k-points): 25 s on 16 vCPUs (AMD EPYC).", "r²SCAN single point with independent-particle optics, 2 runs (8 atoms, 147 k-points): 4 s (1 k-point for the optics, 23 empty bands) and 3.0 min (38 empty bands) on 4 vCPUs (AMD EPYC).", "Together these used 19 vCPU-minutes."]}}